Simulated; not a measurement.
{"formula": "ZrTi2TaN4", "space_group": "P2/m", "property": "plasma frequency and Fermi velocity", "method": {"name": "r²SCAN", "program": "The DFT code and BoltzTraP2 26.3.1", "known_error": "In our tests on 28 metals, its plasma frequencies missed the measured ones by 13% in the median and were mostly too high, most of all in the magnets Fe and FeSn, at 1.7 and 2.6 times the measured."}, "notes": ["BoltzTraP2 interpolated the bands from 4862 irreducible k-points. The sums over the Fermi surface are at 300 K, without spin–orbit coupling. The plasma frequency is Drude's, unscreened. All electrons are taken to have one mean free path λ, which isn't calculated. Correlations that make electrons heavier are left out."], "values": {"plasma_frequency_eV": 7.74, "rms_fermi_velocity_1e5_m_per_s": 7.7, "resistivity_times_mean_free_path_1e-16_ohm_m2": 6.52, "lowest_plasma_frequency_eV": 7.67, "highest_plasma_frequency_eV": 7.8, "resistivity_times_mean_free_path_along_best_axis_1e-16_ohm_m2": 6.4, "resistivity_times_mean_free_path_along_worst_axis_1e-16_ohm_m2": 6.68}, "structure": {"cell": {"a": 5.347, "b": 3.087, "c": 5.355, "beta": 109.48}, "sites": [["Zr", "1a", 0, 0, 0], ["Ti", "1e", 0.5, 0.5, 0], ["Ti", "1g", 0.5, 0, 0.5], ["Ta", "1f", 0, 0.5, 0.5], ["N", "2m", 0.26, 0, 0.7462], ["N", "2n", 0.264, 0.5, 0.2617]], "relaxed_in": "r²SCAN", "starting_structure": "a calculated one from the Alexandria database"}, "ground_state": {"method": "r²SCAN", "program": "dft", "energy_above_hull_meV_per_atom": 110, "magnetic_order": "none"}, "notes_on_the_results": {"notes": ["The plasma frequency is 7.80 eV at 3° from a, 7.76 along b and 7.67 at 3° from the normal to the ab plane, with a root mean square of 7.74. On their own k-mesh, these sums have 0.40 states per eV and atom at the Fermi level.", "The resistivity times λ is 6.40 × 10⁻¹⁶ Ω m² at 10° from a, 6.47 along b and 6.68 at 10° from the normal to the ab plane, with a harmonic mean of 6.52."]}, "run_times": {"this_property": ["r²SCAN single point with band energies, 9 runs (8 atoms, 540 k-points): from 6 s (bands at 241 k-points) to 21 s (bands at 1,621 k-points) on 16 vCPUs, summing to 1.7 min.", "BoltzTraP2, band interpolation and Boltzmann transport, 3 runs (8 atoms, 6 bands): from 13 s (241 irreducible k-points) to 23 s (1,744 irreducible k-points) on 4 vCPUs (AMD EPYC), summing to 49 s.", "BoltzTraP2, band interpolation and Boltzmann transport (8 atoms, 6 bands, 4,862 irreducible k-points): 61 s on 32 vCPUs (Intel Xeon).", "Together these used 64 vCPU-minutes."]}}